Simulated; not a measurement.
{"formula": "SrAl2", "space_group": "P4/nmm", "property": "Bader charges", "method": {"name": "r²SCAN, with Bader's analysis of the density", "program": "our DFT code", "known_error": "In our tests on over 100 crystals, our DFT code's and VASP's mean charges of an element differed by 0.01 e in the median, and by about 0.3 e at most, in perchlorates, where our DFT code's match a calculation with all the electrons."}, "notes": ["Sites are numbered by element in the order of the structure's list, and are given only where an element's atoms differ by 0.05 e or more.", "A Bader charge is not an oxidation state: in a salt it's usually smaller, and in an alloy it also counts how the atoms share the space.", "Our own script averages the atoms' charges, and gives any maximum of the density on a bond between two like atoms of a non-metal or metalloid to those atoms.", "Electrons between the atoms, as in an electride, count as an atom's unless the density has a maximum there."], "caution": "The crystal's structure or ground state is in some doubt; see the notes after the results.", "values": {"mean_charges_e": {"Sr": 1.26, "Al": -0.63}, "charges_of_unlike_sites_e": {"Al1": -0.35, "Al2": -0.91}, "mean_basin_volumes_Å3": {"Sr": 22.5, "Al": 28.1}}, "structure": {"origin_choice": 2, "cell": {"a": 4.474, "c": 7.87}, "sites": [["Sr", "2c", 0.25, 0.25, 0.3246], ["Al", "2a", 0.75, 0.25, 0], ["Al", "2c", 0.25, 0.25, 0.7973]], "relaxed_in": "r²SCAN", "starting_structure": "a calculated one from the Alexandria database"}, "ground_state": {"method": "r²SCAN", "program": "our DFT code", "energy_above_hull_meV_per_atom": 17, "magnetic_order": "none"}, "notes_on_the_results": {"notes": ["The remaining notes are on the crystal's structure and ground state.", "The crystal lies 17 meV per atom above another structure of this formula, one from the Materials Project in space group Imma."]}, "run_times": {"this_property": ["Our DFT code, r²SCAN single point with Bader charges (6 atoms, 576 k-points): 15 s on 4 vCPUs (Intel Xeon)."]}}